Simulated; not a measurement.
{"step": "CCO* → CO* + C*", "face": "Rh(100)", "about": "Part of a network of reactions for the thermal atomic layer deposition of Rh on itself. The slab was cut from the crystal at rev-vdW-DF2's lattice (a = 3.811 Å), and is 7.6 Å thick, with its lowest 60% of atoms held. In rev-vdW-DF2 its surface energy is 14% above that of the lowest face that was tried, (111). In rev-vdW-DF2's tests of this slab with Cl, CO and an adatom, a finer k-mesh than the energies' moved an energy of adsorption by up to 0.01 eV (0.6%), a wider cell (where the site was the same) by 0.007 eV (0.4%), and more held layers by 0.02 eV (1.1%), where the percentages are of those energies' mean size.", "method": "Plane-wave PAW DFT in our DFT code. rev-vdW-DF2 made the structures and vibrations, from starts that learned potentials proposed, and r²SCAN+rVV10, optB88-vdW and RPBE are single points on those structures. optB88-vdW is close kin to rev-vdW-DF2, so their agreement shows little, and RPBE has no dispersion, so it binds large fragments too weakly. A star marks what is adsorbed. Each fragment is alone in its cell on a clean face, where a film that grows is crowded and rough. Energies are electronic, with no zero-point energy unless they say so. The slab is Rh80, with its lowest 48 atoms held, in a cell of 1.16 nm² by 25 Å, with a dipole correction. Its k-mesh is 2×2 shifted for structures and 3×3 for energies, which are extrapolated from a Gaussian smearing of 0.2 eV. Each energy had a search for lower electronic states. rev-vdW-DF2's also tested for a magnet, and the other methods have spin only where it found one. Wavenumbers are with the slab held still, so by the reduced mass the stretch of a bond to one of its atoms is too low, by up to about half where that atom is much the lighter. Reactants and products are each at their lowest found, and apart, from runs that aren't among those timed here. Atoms count as bonded within 1.22 times the sum of their covalent radii plus 0.1 Å, and hollows of different stacking aren't told apart.", "search": "The learned potential PET-MAD began 18 scans and 40 guesses with the bonds half made, and refined the lowest, which it also tried at 24 other places. Another learned potential climbed from 32 copies of the lowest tops. DFT tried 3 of the lowest paths, and a lower one may exist. Moves between sites and conformers are taken to be faster than the step. One calculator jumped between all these structures, which is the likely cause of any warning on its trajectory's energy.", "known_errors": ["Against 15 barriers of small molecules on Ru, Rh, Ir and NiAl, derived from measurements (three are those of functionals that match molecular beams, one of them RPBE), the mean absolute error was 0.41 eV (46% of the mean size) in rev-vdW-DF2, 0.50 (55%) in r²SCAN+rVV10, 0.35 (39%) in optB88-vdW and 0.16 (18%) in RPBE. On average rev-vdW-DF2 put the 7 from the gas 0.56 eV (77%) too low, the 5 splittings on the surface 0.29 eV (31%) too low and the 3 recombinations 0.28 eV (22%) too high. In rev-vdW-DF2, 29 differences between them of over 0.2 eV (0.87 on average) were 58% off, and 86% had the right sign. So rev-vdW-DF2 missed our pass mark (0.2 eV and 25%, with differences under 50% off and 85% right in sign). RPBE met it. Trends between faces are barely tested. No measured case had a halogen, a precursor or a large ligand, or was on Mo or a silicide.", "No measured case had B, Si, P, a bare cluster or a C–C scission, and the error in an energy of formation grows with each atom.", "A random 162 steps were searched again on PET-MAD alone, about three times as hard and from another seed. In rev-vdW-DF2 its top was over 0.1 eV lower (about 14% of a typical barrier) in 24, and that much higher in 11. Only 10 of the lower ones were converged saddles that lead to the products, and those were at most 0.5 eV lower.", "As a test of the program alone, VASP made r²SCAN+rVV10 single points on the same structures for 1099 steps of smaller fragments without spin. Its barriers differed from our DFT code's by a mean 0.004 eV (0.6% of their mean size), and by at most 0.03."], "outcome": "The top is a saddle that was converged on DFT's forces, with a negative curvature along its mode. DFT relaxations from its two sides gave the structures before and after it. Those could stop at 0.05 eV/Å, so either may be a shelf and no true minimum.", "top_above_the_reactants_eV": {"rev-vdW-DF2": 0.42, "r²SCAN+rVV10": 0.38, "optB88-vdW": 0.51, "RPBE": 0.48, "range": "0.13 eV, 29% of their mean size (0.13 eV without RPBE)"}, "reaction_energy_eV": {"rev-vdW-DF2": -1.09, "r²SCAN+rVV10": -1.26, "optB88-vdW": -1.02, "RPBE": -0.99, "range": "0.27 eV, 25% of their mean size (0.24 eV without RPBE)", "signs": "agree"}, "rates": {"about": "By transition-state theory, at kT/h over the highest in free energy of the top and the two sides, with no tunnelling, diffusion or count of equivalent paths. Where two fragments meet, a constant is per site, and is to be multiplied by both coverages. The adsorbate's atoms vibrate harmonically on a rigid slab, with imaginary modes and those under 50 cm⁻¹ raised to that, which understates the entropy of what is loosely bound.", "°C": [200, 300, 400], "forward": {"rev-vdW-DF2_zero_point_change_to_the_top_eV": -0.08, "rev-vdW-DF2_prefactor_over_the_top_at_300_°C_per_s": "2.0e+12", "log10_rate_constant_per_s": {"rev-vdW-DF2": [8.6, 9.3, 9.8], "r²SCAN+rVV10": [9.1, 9.7, 10.1], "optB88-vdW": [7.6, 8.5, 9.1], "RPBE": [8.0, 8.8, 9.4], "range": [1.5, 1.2, 1.0], "range_without_RPBE": [1.5, 1.2, 1.0]}}, "backward": {"rev-vdW-DF2_zero_point_change_to_the_top_eV": -0.03, "rev-vdW-DF2_prefactor_over_the_top_at_300_°C_per_s": "3.9e+12", "log10_rate_constant_per_s": {"rev-vdW-DF2": [-3.2, -0.5, 1.5], "r²SCAN+rVV10": [-4.6, -1.6, 0.5], "optB88-vdW": [-3.5, -0.7, 1.3], "RPBE": [-2.8, -0.1, 1.8], "range": [1.8, 1.5, 1.3], "range_without_RPBE": [1.4, 1.1, 1.0]}}}, "in_rev-vdW-DF2": {"apart": {"CCO*": "C to 4 Rh", "C*": "C to 5 Rh", "CO*": "C to 2 Rh"}, "along_the_path": {"before": {"eV_against_the_top_on_the_structures_mesh": -0.39, "parting_C1–C2_Å": 1.35, "bonded": "C to 4 Rh"}, "top": {"eV_against_the_top_on_the_structures_mesh": 0.0, "parting_C1–C2_Å": 1.69, "bonded": "C to 5 Rh; C to 2 Rh"}, "after": {"eV_against_the_top_on_the_structures_mesh": -1.47, "parting_C1–C2_Å": 4.31, "bonded": "C to 5 Rh; C to 2 Rh"}}, "at_the_top": {"bonds_to_the_slab_Å": {"C1–Rh(s)": [1.98, 1.98, 2.09, 2.09, 2.51], "C2–Rh(s)": [2.05, 2.06]}, "own_bonds_Å": {"C1–C2": 1.69, "C2–O3": 1.19}, "bader_charge_e": -0.62, "bader_charges_e": {"C1": -0.45, "C2": 0.85, "O3": -1.03}, "work_function_eV": {"clean": 5.37, "with_it": 5.7}, "d_band_centre_of_the_bonded_atoms_when_clean_eV": -1.81, "largest_move_of_a_slab_atom_Å": 0.15, "wavenumbers_cm-1": "421i 115 155 259 321 368 484 523 1729", "structure_Å": "C1 0.00 0.00 0.67; C2 -1.36 0.00 1.66; O3 -1.57 0.00 2.83; Rh(s) -0.09 0.00 -1.85; Rh(s) 1.30 -1.39 0.09; Rh(s) 1.30 1.39 0.09; Rh(s) -1.48 -1.37 0.14; Rh(s) -1.48 1.37 0.14"}}, "run_times": ["a search for a fragment's poses with the learned potential PET-MAD (83 atoms): 995 s on 16 vCPUs (Intel Xeon).", "a search for a step's saddles with the learned potential PET-MAD (83 atoms): 2,198 s on 16 vCPUs (Intel Xeon).", "rev-vdW-DF2 search for a saddle and its ends in our DFT code, with the learned potential PET-MAD choosing the steps, 2 runs (83 atoms): 582 to 1,967 s each on 16 vCPUs (AMD EPYC, Intel Xeon).", "rev-vdW-DF2 relaxation of a slab in our DFT code (80 atoms): 67 s on 16 vCPUs (Intel Xeon).", "rev-vdW-DF2 single point on a slab in our DFT code, with a search for lower electronic states, 3 runs (80 to 83 atoms): 36 to 1,498 s each on 16 vCPUs (AMD EPYC, Intel Xeon).", "r²SCAN+rVV10 single point on a slab in our DFT code, with a search for lower electronic states, 2 runs (80 to 83 atoms): 157 to 200 s each on 16 vCPUs (AMD EPYC).", "optB88-vdW single point on a slab in our DFT code, with a search for lower electronic states, 2 runs (80 to 83 atoms): 71 to 129 s each on 16 vCPUs (AMD EPYC, Intel Xeon).", "RPBE single point on a slab in our DFT code, with a search for lower electronic states, 2 runs (80 to 83 atoms): 149 to 153 s each on 16 vCPUs (Intel Xeon).", "searches for saddles and their ends with a learned potential, and not DFT (83 atoms): 30 s on one shared H100.", "rev-vdW-DF2 force constants of an adsorbate by finite differences in our DFT code (83 atoms): 823 s on 16 vCPUs (AMD EPYC)."]}